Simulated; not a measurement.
{"formula": "Ti2CrRu", "space_group": "P4/mmm", "property": "relaxed structure and formation energy", "method": {"name": "r²SCAN", "program": "dft", "known_error": "On magnetic metals in our tests, it missed measured formation enthalpies by 0.08 eV per atom and volumes by 2% on average. Its competing phases and elements may have used any of our builds. Put on one zero, their energies agreed within 0.13 meV per atom in nine of ten, but about one magnetic run in fifty ended in another state."}, "notes": ["A learned potential took the relaxation's first steps, and DFT finished it. No distortion of lower symmetry was looked for, except any that an order of spins or orbitals brings, so the crystal may be unstable against one.", "The hull is built from a list of measured and predicted phases of these elements, in the same method. Most of those were relaxed by a learned potential and then loosely by DFT, which in a few left the potential's cell as it was.", "In our tests the cohesive energies of 22 transition metals missed by 0.4 eV per atom on average, and a compound carries its elements' errors in proportion.", "The states at the Fermi level are averaged over about 0.1 eV.", "r²SCAN puts the magnetic metals Cr, Fe and Co too low in energy beside many of their compounds, so one that has been made can seem unstable, most of all where that element is among its competing phases. In our tests, the formation energies of CoSb, Co₂P, Zr₂Co, HfCo₂, FeGe, FeSi and Cr₃Si lay about 0.1 to 0.2 eV per atom above measured ones, but those of Pt's alloys with Cr or Fe (CrPt₃, FePt, FePt₃ and Fe₃Pt) lay about as far below.", "r²SCAN can give a metal moments that are too large, or that the real one lacks, and can choose the wrong order."], "caution": "Some of these results are doubtful; see the notes after them.", "structure": {"cell": {"a": 4.35, "c": 3.068}, "sites": [["Ti", "2e", 0, 0.5, 0.5], ["Cr", "1a", 0, 0, 0], ["Ru", "1c", 0.5, 0.5, 0]], "relaxed_in": "r²SCAN", "before_relaxation": {"source": "a calculated one from the Alexandria database", "space_group": "P4/mmm", "cell": {"a": 4.349, "c": 3.056}, "sites": [["Ti", "2e", 0, 0.5, 0.5], ["Cr", "1a", 0, 0, 0], ["Ru", "1c", 0.5, 0.5, 0]]}}, "values": {"formation_energy_eV_per_atom": -0.381, "energy_above_hull_meV_per_atom": 50, "cohesive_energy_eV_per_atom": 5.17, "band_gap_eV": 0.0, "states_at_fermi_level_per_eV_per_atom": 0.92, "unenhanced_sommerfeld_coefficient_mJ_per_K2_per_mol_of_atoms": 2.16, "density_g_per_cm3": 7.12, "volume_Å3_per_atom": 14.51, "magnetic_order": "ferromagnetic", "kind_of_order_is_decided_in_this_method": true, "net_moment_μB_per_formula_unit": 1.71, "dimensions_of_bonding": 3, "is_polar": false, "nearest_neighbours_Å": {"Ti–Cr": 2.66, "Ti–Ru": 2.66}, "neighbours": {"Ti": "4 Cr at 2.66 Å, 4 Ru at 2.66 Å and 6 Ti (2 at 3.07 and 4 at 3.08 Å)", "Cr": "8 Ti at 2.66 Å, 2 Cr at 3.07 Å and 4 Ru at 3.08 Å", "Ru": "8 Ti at 2.66 Å, 2 Ru at 3.07 Å and 4 Cr at 3.08 Å"}, "lowest_mixture_of_other_formulas": [{"formula": "Ti3Ru2", "space_group": "I4/mmm", "share_of_atoms": 0.5, "formation_energy_eV_per_atom": -0.688, "structure_is_from": "our own calculations"}, {"formula": "Ti4Ru", "space_group": "R-3m", "share_of_atoms": 0.25, "formation_energy_eV_per_atom": -0.348, "structure_is_by_analogy": true}, {"formula": "Cr", "share_of_atoms": 0.25}], "energy_above_that_mixture_meV_per_atom": 50}, "notes_on_the_results": {"notes": ["The formation energy is relative to ω-Ti (lower in r²SCAN than its usual form), antiferromagnetic bcc Cr and hcp Ru.", "Another structure of this formula, one built by analogy with a form of Ti₂MnRu, in space group Fm-3m, lies 5 meV per atom above the crystal, which counts as a tie, and has nearly the same volume."]}, "run_times": {"relaxation_and_ground_state": ["The learned potential PET-OMat, first guess at the structure, which DFT may not use (4 atoms): 8 s on 4 vCPUs (AMD EPYC).", "r²SCAN single point, 13 runs: from 6 s (4 atoms, 144 k-points, spin-polarised) to 46 s (16 atoms, 128 k-points, spin-polarised, light settings) on 4 vCPUs (Intel Xeon), summing to 4.4 min.", "r²SCAN single point, 3 runs (spin-polarised): from 27 s to 1.7 min (both of those: 16 atoms, 1,024 k-points) on 16 vCPUs, summing to 2.6 min.", "r²SCAN relaxation (4 atoms, 648 k-points, spin-polarised, 6 steps): 15 s on 4 vCPUs (Intel Xeon).", "r²SCAN relaxation, 8 runs (spin-polarised): from 11 s (4 atoms, 3,564 k-points, 5 steps) to 2.1 min (16 atoms, 1,024 k-points, 5 steps) on 16 vCPUs, summing to 6.2 min.", "r²SCAN single point (4 atoms, 512 k-points, spin-polarised, light settings): 18 s on 4 vCPUs (Intel Xeon).", "r²SCAN single point with band energies (4 atoms, 4,096 k-points, bands at 333 k-points, spin-polarised): 18 s on 16 vCPUs (Intel Xeon).", "Together these used 2.8 vCPU-hours."]}}